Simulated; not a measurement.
{"material": "R-3 Mo₃Te₄(01-12) on Pnma Ru₂Si(010)", "family": "joints between two conductors", "design": {"substrate": "Ru2Si", "film": "Mo3Te4", "fit": 1}, "method": "One abrupt interface between two stoichiometric slabs in vacuum, at 0 K, with the film strained to the substrate. Indices are on the axes of each space group's standard setting. Each crystal was relaxed beforehand in r²SCAN+rVV10 in VASP. The learned potential PET-MAD ranked its faces and endings, and with D3 chose the arrangement, and but for magnetic metals and some other magnets set the film's thinning and inner displacements and each slab's far face, which DFT holds as they are. r²SCAN+rVV10 in our DFT code (PAW, 480 eV, dipole correction) relaxed up to 6 Å on each side of the interface, and the same atoms of each slab alone, for up to three pairs of endings. The values are those of the pair with the highest work of separation less the cost of its two cuts, which is the potential's less what the bare slabs gain in DFT.", "check_against_measurements": {"summary": "The works were compared with published values for 30 pairs. The 6 pairs of solid elements, whose values rest on estimated surface energies, were 0.27 J/m² off (root mean square), but the 24 of a metal on a carbide, nitride or boride, mostly measured as liquid drops and then raised by 28% (the median by which the solid metals' calculated surface energies exceed their liquids' measured surface tensions), were 1.3 J/m² too high on average, and their differences hardly beat predicting none (1.15 against 1.26 J/m²). The work functions of 41 faces, nearly all of elements, were 0.31 eV off, and 0.11 eV too low on average. Works between other compounds, and the distance, are unchecked. About a fifth of the library was added after this comparison: most of its magnets, ordered alloys and semimetals, every crystal of over 24 atoms, and those with Pr, Nd or a noble gas.", "properties": {"work of separation": {"bar": "missed, with an error in a change of 1.18 J/m², against a bar of 0.45 and 1.44 for predicting no change", "least_change_taken_as_resolved": "1.45 J/m²"}, "contact potential": {"bar": "missed, with an error in a change of 0.41 eV, against a bar of 0.30 and 0.82 for predicting no change", "least_change_taken_as_resolved": "0.45 eV"}}}, "warnings": ["Nothing tests how far the two crystals would react in time, or whether this interface could be grown. Other faces, endings or oxygen contents can give very different values."], "caution": "Some of these results are doubtful; see the notes after them.", "substrate": {"formula": "Ru2Si", "space_group": "Pnma", "lattice_lengths_A": [5.26, 4.004, 7.383], "face": "(010)", "cells_in_the_ending": 1, "outer_planes_before_relaxing": "Ru₄Si₂, Ru₄Si₂ at 2.0 Å", "on_the_relaxed_bare_face": "each element's outermost atom lies at a depth of 0.0 Å for Si and 0.0 Å for Ru", "bare_work_function_eV": 4.88}, "film": {"formula": "Mo3Te4", "space_group": "R-3", "lattice_lengths_A": [10.278, 10.278, 11.773], "face": "(01-12)", "cells_in_the_ending": 1, "outer_planes_before_relaxing": "Te, Te at 0.4 Å, Mo at 1.2 Å, Mo at 1.8 Å (the cut goes through a plane of Te₂, and leaves it partly filled, with Te)", "on_the_relaxed_bare_face": "each element's outermost atom lies at a depth of 0.0 Å for Te and 1.3 Å for Mo", "note": "The lattice lengths are the unstrained crystal's, and the bare levels the strained film's.", "bare_work_function_eV": 5.31}, "fit": "1 cell of Mo₃Te₄(01-12) on 2 of Ru₂Si(010), with [01-1-1] along [001], in 77.7 Å² and 114 atoms; the film is strained by +3.8% and +2.4% in the plane and −2.1% along its normal", "values": {"work_of_separation_J_per_m2": 1.45, "shortest_distance_across_A": 2.43, "contact_potential_eV": 0.42}, "standard_errors": {}, "definitions": {"work_of_separation_J_per_m2": "The energy to part the interface into two relaxed slabs, with the film still strained.", "shortest_distance_across_A": "The shortest distance between an atom of the substrate and one of the film.", "contact_potential_eV": "The film's work function less the substrate's, on the bare faces that join."}, "search": ["the learned potential PET-MAD, with D3's dispersion, relaxed 32 placings, and has a work of separation of 1.34 J/m² for this one", "Ru₂Si ends, before relaxing and in one cell of its face, in Ru₄Si₂, Ru₄Si₂ at 2.0 Å", "Mo₃Te₄ ends, before relaxing and in one cell of its face, in Te, Te at 0.4 Å, Mo at 1.2 Å, Mo at 1.8 Å (the cut goes through a plane of Te₂, and leaves it partly filled, with Te)"], "other_endings": [], "bonding": "shortest distance across 2.43 Å (Te–Ru, the film's atom first); contacts within 1.17 times their covalent radii and 0.7 Å of both atoms' shortest: Te–Ru 10.3 per nm² at 2.43–3.02 Å, Mo–Si 1.3 per nm² at 2.57 Å, Mo–Ru 3.9 per nm² at 2.68–3.10 Å, Te–Si 1.3 per nm² at 2.88 Å", "structure": {"cell_A": [[0.0, 7.383, 0.0], [-10.521, 0.0, 0.0], [0.0, 0.0, 40.32]], "symbols": "Ru Ru Ru Ru Si Si Ru Ru Ru Ru Si Si Ru Ru Ru Ru Si Si Ru Ru Ru Ru Si Si Ru Ru Ru Ru Si Si Ru Ru Ru Ru Si Si Ru Ru Ru Ru Si Si Ru Ru Ru Ru Si Si Ru Ru Ru Ru Si Si Ru Ru Ru Ru Si Si Ru Ru Ru Ru Si Si Ru Ru Ru Ru Si Si Te Te Mo Mo Te Te Mo Mo Te Te Mo Mo Te Te Te Te Mo Mo Te Te Mo Mo Te Te Mo Mo Te Te Te Te Mo Mo Te Te Mo Mo Te Te Mo Mo Te Te", "substrate_atoms": 72, "positions_from_the_learned_potential_A": [[-5.18, 5.8, 7.11], [-2.55, 5.28, 7.11], [-4.33, 3.07, 7.0], [-1.7, 0.62, 7.0], [-4.23, 0.62, 7.02], [-1.6, 3.07, 7.02], [-0.08, 1.59, 9.06], [-2.71, 2.1, 9.06], [-0.86, 4.21, 8.98], [-3.49, 6.87, 8.98], [-1.07, 6.74, 8.98], [-3.7, 4.34, 8.98], [-5.16, 5.84, 10.99], [-2.53, 5.24, 10.99], [-4.4, 3.22, 11.01], [-1.77, 0.47, 11.01], [-4.19, 0.74, 11.0], [-1.56, 2.96, 11.0], [-0.08, 1.53, 12.96], [-2.71, 2.15, 13.0], [-0.84, 4.17, 12.96], [-3.52, 6.92, 12.99], [-1.07, 6.6, 12.97], [-3.72, 4.45, 12.99], [-5.13, 5.91, 15.17], [-2.48, 5.37, 14.89], [-4.33, 3.22, 14.95], [-1.6, 0.53, 14.94], [-3.98, 0.71, 15.0], [-1.59, 3.15, 15.02], [-0.12, 1.74, 16.91], [-2.68, 2.06, 16.81], [-1.12, 4.43, 17.18], [-3.19, 6.76, 17.19], [-0.85, 6.84, 16.96], [-3.57, 4.44, 16.77], [-10.44, 5.8, 7.11], [-7.81, 5.28, 7.11], [-9.59, 3.07, 7.0], [-6.96, 0.62, 7.0], [-9.49, 0.62, 7.02], [-6.86, 3.07, 7.02], [-5.34, 1.59, 9.06], [-7.97, 2.1, 9.06], [-6.12, 4.21, 8.98], [-8.75, 6.87, 8.98], [-6.33, 6.74, 8.98], [-8.96, 4.34, 8.98], [-10.42, 5.84, 10.99], [-7.79, 5.24, 10.99], [-9.66, 3.22, 11.01], [-7.03, 0.47, 11.01], [-9.45, 0.74, 11.0], [-6.82, 2.96, 11.0], [-5.36, 1.58, 13.03], [-7.99, 2.12, 13.01], [-6.16, 4.25, 13.04], [-8.75, 6.82, 13.0], [-6.27, 6.7, 13.05], [-8.9, 4.4, 13.02], [-10.4, 5.75, 14.97], [-7.77, 5.12, 15.19], [-9.73, 3.17, 14.98], [-7.18, 0.45, 14.99], [-9.54, 0.66, 15.0], [-6.66, 2.91, 14.97], [-5.44, 1.1, 16.78], [-7.97, 2.47, 16.86], [-5.91, 4.19, 17.27], [-8.92, 6.92, 17.01], [-6.55, 6.38, 17.06], [-9.21, 4.5, 17.05], [-4.3, 6.04, 33.32], [-2.78, 2.44, 32.88], [-5.05, 3.72, 32.03], [-2.77, 4.8, 31.44], [-7.39, 4.89, 31.22], [-6.06, 1.34, 30.99], [-4.94, 5.99, 30.64], [-3.58, 2.41, 30.24], [-2.4, 7.09, 29.92], [-0.99, 3.45, 29.81], [-5.75, 3.7, 29.39], [-3.36, 4.67, 28.82], [-9.48, 6.53, 28.52], [-8.12, 2.74, 28.12], [-5.59, 6.15, 27.98], [-4.21, 2.36, 27.56], [-10.34, 4.22, 27.31], [-7.96, 5.18, 26.7], [-2.19, 5.45, 26.37], [-0.79, 1.81, 26.27], [-10.18, 6.45, 25.87], [-8.82, 2.83, 25.49], [-7.69, 0.09, 25.09], [-6.29, 3.84, 24.99], [-0.52, 4.1, 24.67], [-8.66, 5.07, 24.06], [-4.13, 6.82, 23.66], [-2.89, 3.08, 23.54], [-0.39, 6.48, 23.18], [-9.54, 2.75, 22.84], [-5.1, 4.51, 22.58], [-2.69, 5.38, 21.82], [-7.5, 5.79, 21.55], [-6.12, 2.08, 21.71], [-4.92, 6.64, 21.06], [-3.59, 3.01, 20.96], [-2.42, 0.19, 20.08], [-1.15, 3.92, 19.89], [-5.91, 4.3, 19.98], [-3.6, 5.16, 19.28], [-7.62, 0.86, 18.82], [-4.43, 2.42, 18.62]], "relaxed_positions_A": [[-5.18, 5.8, 7.11], [-2.55, 5.28, 7.11], [-4.33, 3.07, 7.0], [-1.7, 0.62, 7.0], [-4.23, 0.62, 7.02], [-1.6, 3.07, 7.02], [-0.08, 1.59, 9.06], [-2.71, 2.1, 9.06], [-0.86, 4.21, 8.98], [-3.49, 6.87, 8.98], [-1.07, 6.74, 8.98], [-3.7, 4.34, 8.98], [-5.16, 5.84, 10.99], [-2.53, 5.24, 10.99], [-4.4, 3.22, 11.01], [-1.77, 0.47, 11.01], [-4.19, 0.74, 11.0], [-1.56, 2.96, 11.0], [-0.07, 1.54, 12.96], [-2.68, 2.16, 13.03], [-0.81, 4.13, 13.0], [-3.48, 6.91, 12.98], [-1.02, 6.59, 12.99], [-3.71, 4.44, 13.0], [-5.19, 6.0, 15.11], [-2.51, 5.32, 14.93], [-4.42, 3.25, 14.95], [-1.62, 0.47, 14.96], [-3.93, 0.78, 14.91], [-1.46, 3.11, 15.08], [-0.15, 1.72, 16.93], [-2.72, 2.07, 16.83], [-1.09, 4.43, 17.25], [-3.37, 6.71, 17.21], [-1.0, 6.81, 17.01], [-3.59, 4.37, 16.79], [-10.44, 5.8, 7.11], [-7.81, 5.28, 7.11], [-9.59, 3.07, 7.0], [-6.96, 0.62, 7.0], [-9.49, 0.62, 7.02], [-6.86, 3.07, 7.02], [-5.34, 1.59, 9.06], [-7.97, 2.1, 9.06], [-6.12, 4.21, 8.98], [-8.75, 6.87, 8.98], [-6.33, 6.74, 8.98], [-8.96, 4.34, 8.98], [-10.42, 5.84, 10.99], [-7.79, 5.24, 10.99], [-9.66, 3.22, 11.01], [-7.03, 0.47, 11.01], [-9.45, 0.74, 11.0], [-6.82, 2.96, 11.0], [-5.34, 1.58, 13.02], [-7.97, 2.1, 12.97], [-6.17, 4.25, 13.03], [-8.76, 6.85, 13.02], [-6.31, 6.72, 13.04], [-8.88, 4.41, 13.02], [-10.44, 5.68, 15.01], [-7.8, 5.24, 15.12], [-9.53, 3.1, 14.99], [-7.31, 0.58, 15.04], [-9.67, 0.58, 15.02], [-6.81, 3.0, 15.01], [-5.42, 1.01, 16.62], [-7.93, 2.21, 17.14], [-6.07, 4.21, 17.16], [-8.99, 6.84, 17.06], [-6.63, 6.45, 17.09], [-9.09, 4.34, 17.05], [-4.76, 6.03, 33.3], [-3.24, 2.43, 32.86], [-5.51, 3.71, 32.01], [-3.23, 4.78, 31.42], [-7.86, 4.88, 31.2], [-6.52, 1.32, 30.97], [-5.41, 5.98, 30.62], [-4.04, 2.4, 30.22], [-2.87, 7.08, 29.9], [-1.46, 3.44, 29.79], [-6.22, 3.69, 29.37], [-3.82, 4.66, 28.8], [-9.94, 6.52, 28.5], [-8.58, 2.73, 28.11], [-6.05, 6.13, 27.96], [-4.67, 2.35, 27.54], [-10.81, 4.2, 27.29], [-8.42, 5.17, 26.68], [-2.65, 5.44, 26.35], [-1.25, 1.8, 26.25], [-10.64, 6.44, 25.85], [-9.28, 2.82, 25.47], [-8.15, 0.08, 25.07], [-6.75, 3.82, 24.98], [-0.99, 4.09, 24.65], [-9.12, 5.06, 24.04], [-4.63, 6.66, 23.59], [-3.33, 2.97, 23.49], [-0.83, 6.46, 23.17], [-9.97, 2.74, 22.84], [-5.56, 4.35, 22.49], [-3.11, 5.27, 21.81], [-7.93, 5.6, 21.43], [-6.51, 1.87, 21.58], [-5.34, 6.47, 20.95], [-3.99, 2.92, 20.89], [-2.84, 0.09, 20.09], [-1.49, 3.87, 19.94], [-6.29, 4.14, 19.9], [-3.93, 5.06, 19.24], [-9.26, 1.12, 19.07], [-4.72, 2.36, 18.51]], "largest_force_eV_per_A": 0.061}, "notes_on_the_results": {"warnings": ["The joined cell has rearranged, moving an atom of Te in Mo₃Te₄ by 3.6 Å, and another search could end elsewhere.", "The crystals have begun to react or mix, and the values include that. These atoms have lost at least half of their shortest bonds to their own crystal, and are bonded to the other: 1 Te of Mo₃Te₄ (from Mo to Ru)."]}, "run_times": ["structure search with the learned potential PET-MAD and D3 (114 atoms): 485 s on 16 vCPUs (AMD EPYC).", "r²SCAN+rVV10 relaxation of a slab in our DFT code, 3 runs (42 to 114 atoms): 94 to 566 s each on 16 vCPUs (AMD EPYC).", "r²SCAN+rVV10 single point of a slab in our DFT code, 3 runs (42 to 114 atoms): 49 to 175 s each on 16 vCPUs (AMD EPYC)."]}